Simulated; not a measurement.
{"formula": "Zn4BeS5", "space_group": "I-4m2", "property": "point defect", "of": {"defect": "Zn vacancy", "site": ["Zn", "4e", 0, 0, 0.1981]}, "method": {"name": "r²SCAN supercell at one k-point, searched from several starting structures in PBEsol, corrected for its size, and set against HSE06's band edges", "program": "VASP 6.6.1, with our DFT code for the band edges and the permittivity, and pydefect 0.10.1 for the correction", "known_error": "This sort of defect wasn't checked systematically, but donors' levels deeper than 0.1 eV were 0.4 eV from measured ones on average, and anion vacancies' 0.6 eV, and localised holes were up to 0.8 eV too deep; formation energies were 0.5 eV off for Schottky and Frenkel pairs, nearly all in halides, and a like calculation of neutral oxygen vacancies was 0.8 eV off."}, "notes": ["The remaining notes are on the crystal's structure and ground state.", "The gap in r²SCAN is typically 20 to 30% too narrow, by our tests."], "caution": "Some of these results are doubtful; see the notes after them.", "structure": {"cell": {"a": 3.726, "c": 26.625}, "sites": [["Zn", "4e", 0, 0, 0.1981], ["Zn", "4e", 0, 0, 0.4057], ["Be", "2a", 0, 0, 0], ["S", "2c", 0, 0.5, 0.25], ["S", "4f", 0, 0.5, 0.042], ["S", "4f", 0, 0.5, 0.6462]], "relaxed_in": "r²SCAN", "starting_structure": "a calculated one, made by putting other elements into a structure from the Materials Project or the Crystallography Open Database and relaxing it with the learned potential PET-OMat"}, "values": {"host_band_gap_eV": 3.75, "stable_charges": [3, 2, -1, -2], "further_charges_may_be_stable": true, "transition_levels": [{"charges": "+3/+2", "above_valence_band_eV": 0.03, "below_conduction_band_eV": 3.72}, {"charges": "+2/-1", "above_valence_band_eV": null, "below_conduction_band_eV": null}, {"charges": "-1/-2", "above_valence_band_eV": 1.24, "below_conduction_band_eV": 2.51, "kind": "hole localised at the defect"}], "formation_energy_with_fermi_level_at_valence_band_top_eV": {"+4": 2.3, "+3": 1.82, "+2": 1.85, "0": 2.77, "-1": 3.21, "-2": 4.45}, "formation_energy_with_fermi_level_in_mid_gap_eV": 0.69, "growth_for_these_energies": {"favours_the_defect": "most", "chemical_potentials_from_elements_at_0_K_eV": {"Zn": -1.96}, "in_equilibrium_with": ["the phases into which the crystal would decompose, in its place", "elemental S", "solid ZnS from the Materials Project"]}, "opposite_growth": {"chemical_potentials_from_elements_at_0_K_eV": {"Zn": 0.0}, "in_equilibrium_with": ["the phases into which the crystal would decompose, in its place", "elemental Zn"], "adds_to_formation_energy_eV": 1.96}, "unpaired_electrons": {"+3": 1, "+2": 0, "-1": 1, "-2": 0}, "capture_of_a_carrier": {"charge_before": -1, "captures": "electron", "zero_phonon_line_eV": 2.52, "relaxation_energy_eV": 0.36, "mean_phonon_energy_meV": 30, "huang_rhys_factor": 12.1, "classical_barrier_to_nonradiative_capture_eV": 3.21, "emission_peak_if_radiative_eV": 2.15, "emission_width_at_300_K_eV": 0.34}}, "ground_state": {"method": "r²SCAN", "program": "our DFT code", "energy_above_hull_meV_per_atom": 22, "magnetic_order": "none"}, "notes_on_the_results": {"notes": ["Charges from +4 to −2 were calculated, in a supercell of 90 atoms whose images lie 11.2 Å apart. There, at one mean-value k-point, away from Γ, VASP relaxed 33 defect structures with PBEsol, and then, with r²SCAN, the best at each charge that the defect held. A relaxation stops, often at its first step in the second functional, once it is predicted to gain under 4 meV more in the first or 8 meV in the second, and that gain is counted. One that runs out of steps may have up to 50 meV left. The size correction (after Kumagai and Oba) uses a static permittivity of 8.2 to 8.5 by axis. Of two sites it is on the one that is lowest at a charge of −2, by 0.07 eV in PBEsol. Its other charges were started only there, and on another site its levels may differ.", "Aligned by the mean electrostatic potential, HSE06's valence-band top lies 0.47 eV below r²SCAN's, and its conduction-band bottom 0.18 eV above r²SCAN's, whose gap is 3.11 eV with the supercell's settings. Unless it is said below, a deep level stays put while those edges move, so its depth changes by that edge's shift.", "The level (+2/−1) isn't settled, since if the localised hole comes out too deep, it comes out too near the valence band. The crossing (+2/−2) doesn't depend on that, and lies 0.65 eV above the valence-band top. At the level (−1/−2) the hole is localised on a single S (one with 3 Zn neighbours). Its energy is taken from the orbital that it empties, in the distorted cell with that orbital filled, since r²SCAN would spread it out, and moves with the valence-band top from r²SCAN to HSE06.", "At a charge of −2, its 4 nearest S (at first 2.32 Å away) move about 0.1 Å inwards. At a charge of +2, one S atom nearby moves 2.0 Å, into the empty site, and then has 2 S at 2.09 Å. At a charge of +3, with one unpaired electron and 77% of the atoms' spin on two S, one S atom nearby moves 2.3 Å, into the empty site, and then has 2 S at 2.08 Å. At a charge of −1 the defect has the localised hole. 49% of its orbital is on one S, with 22% in all on two more S nearby. The first S's 3 bonds to Zn, of 2.25 Å, lengthen by 0.06 Å. The S moves 0.19 Å relative to those neighbours.", "At a charge of 0 it or the atoms near it can rearrange, but the best such structure that was found misses being stable by 0.01 eV where it comes nearest: its 4 nearest S (at first 2.32 Å away) move by 0.1 to 0.5 Å inwards, and two S have formed a bond of 2.12 Å.", "These energies put the crystal 22 meV per atom above its competing phases of other formulas, which is within the functional's error, so it is taken as level with them, which narrows the chemical potentials' range or fixes them.", "At a charge of −1 the defect can capture an electron from the conduction-band bottom, which frees 2.52 eV. The atoms then move, by 2.4 amu^½ Å in mass-weighted distance, and give 0.36 eV to phonons, so the emission peaks at 2.15 eV. Of that relaxation, 0.12 eV is the correction for the cell's size, mostly for the ions' polarisation beyond it. The motion and its forces are only those within the cell. By the forces that set off that motion, the phonons' mean energy is 30 meV, and so the Huang–Rhys factor is 12. That makes the band 0.24 eV wide at half its height in the cold, and 0.34 eV at 300 K. The two states' parabolas cross 3.2 eV up, which is the classical barrier to capture without light. Any error in HSE06's gap passes into these energies. Stiff modes rule the phonons' mean energy, so the Huang–Rhys factor is a lower bound. In our tests in GaN, this method's emission peaks were 0.15 to 0.9 eV too low.", "At a charge of 0 or above, the vacancy's holes can bond the anions around it in many ways. So further starting structures brought those anions together, or moved one towards the empty site. The most promising new structures, if any, were also relaxed in r²SCAN, and count where it finds them clearly lower. A still lower one isn't ruled out. That near the valence-band top, and at so high a charge, (+3/+2) may not lie in the gap at all, given the error of the correction for the cell's size.", "These numbers aren't settled, and are only for information. With the Fermi level at the valence-band top, the formation energy came out at 2.78 eV at a charge of +1. Counted from the valence-band top, the runs put the level (+2/−1) at 0.45 eV.", "With the Fermi level less than 1.53 eV below the conduction-band bottom its energy is below zero, so it would form until it had pushed the Fermi level back.", "At a charge of +4, where it isn't stable, the last carriers may be the band's own, which only so small a cell holds near the defect. The size correction reaches 2.4 eV, so the energy at a charge of +4 is less sure. The level (+3/+2) lies inside r²SCAN's own valence band, and would leave the gap if it moved with that edge to HSE06's. Only the nearest neighbours are listed, so longer bonds may be left out. HSE06 often makes so wide a gap too narrow, by a few tenths of an eV or, in the widest, by over 2 eV, so levels may lie further from one edge or both than is given, and one just inside the true gap may be missed. The edges' error also passes into the formation energies of charged states, and of those with a shallow or localised carrier."]}, "run_times": {"this_property": ["Our DFT code, r²SCAN single point (10 atoms, 49 k-points): 4 s on 4 vCPUs (Intel Xeon 6975P-C).", "Our DFT code, HSE06 single point with band energies (10 atoms, 25 k-points, bands at 3 k-points): 27 s on 16 vCPUs (AMD EPYC).", "Our DFT code, r²SCAN single point with band energies (10 atoms, 144 k-points, bands at 4 k-points): 11 s on 4 vCPUs (AMD EPYC).", "Our DFT code, r²SCAN DFPT Γ-point phonons, permittivity and Born charges with their ground state (10 atoms, 49 k-points, further k-points of its own for the field's response): 24 s on 16 vCPUs (AMD EPYC).", "pydefect, finite-size charge corrections, 39 runs: 2 to 8 s each on 4 vCPUs, summing to 1.7 min.", "Its runs, timed or not, include those on the perfect crystal, and any on an element, but not those behind its hull of competing phases."]}}